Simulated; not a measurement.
{"formula": "Gd2WO6", "space_group": "C2/c", "property": "Bader charges", "method": {"name": "r²SCAN, with Bader's analysis of the density", "program": "our DFT code", "known_error": "In our tests on over 100 crystals, our DFT code's and VASP's mean charges of an element differed by 0.01 e in the median, and by about 0.3 e at most, in perchlorates, where our DFT code's match a calculation with all the electrons."}, "notes": ["Sites are numbered by element in the order of the structure's list, and are given only where an element's atoms differ by 0.05 e or more.", "A Bader charge is not an oxidation state: in a salt it's usually smaller, and in an alloy it also counts how the atoms share the space.", "Our own script averages the atoms' charges, and gives any maximum of the density on a bond between two like atoms of a non-metal or metalloid to those atoms.", "The values leave out spin–orbit coupling.", "The remaining notes are on the crystal's structure and ground state.", "In a wide-gap oxide of Ti, V, Nb, Ta, Mo or W, the gap in r²SCAN is typically 0 to 15% below the measured edge of absorption, by our tests.", "r²SCAN can choose the wrong magnetic order, or give one to a crystal that really has none."], "caution": "The crystal's structure or ground state is in some doubt; see the notes after the results.", "structure": {"cell": {"a": 16.426, "b": 11.174, "c": 5.424, "beta": 107.65}, "sites": [["Gd", "4e", 0, 0.1082, 0.25], ["Gd", "4e", 0, 0.6332, 0.25], ["Gd", "8f", 0.1715, 0.1155, 0.884], ["W", "8f", 0.1533, 0.3544, 0.4366], ["O", "8f", 0.0761, 0.238, 0.5804], ["O", "8f", 0.0802, 0.4658, 0.4826], ["O", "8f", 0.092, 0.0161, 0.0784], ["O", "8f", 0.1044, 0.2797, 0.1272], ["O", "8f", 0.2306, 0.295, 0.7328], ["O", "8f", 0.2328, 0.4478, 0.3604]], "relaxed_in": "r²SCAN", "starting_structure": "a calculated one from the Open Quantum Materials Database"}, "values": {"mean_charges_e": {"Gd": 2.21, "W": 3.06, "O": -1.25}, "charges_of_unlike_sites_e": {"Gd1": 2.17, "Gd2": 2.24, "Gd3": 2.21, "O1": -1.35, "O2": -1.16, "O3": -1.37, "O4": -1.2, "O5": -1.22, "O6": -1.18}, "mean_basin_volumes_Å3": {"Gd": 14.2, "W": 9.6, "O": 13.4}}, "ground_state": {"method": "r²SCAN", "program": "our DFT code", "energy_above_hull_meV_per_atom": 0, "magnetic_order": "antiferromagnetic", "kind_of_order_is_decided_in_this_method": false}, "notes_on_the_results": {"notes": ["The remaining notes are on the crystal's structure and ground state.", "The magnetic order is undecided, since the lowest states are too close to rank with confidence."]}, "run_times": {"this_property": ["Our DFT code, r²SCAN single point with Bader charges (36 atoms, 105 k-points, spin-polarised): 3.1 min on 16 vCPUs (AMD EPYC)."]}}